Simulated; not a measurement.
{"material": "amorphous SiO₂/largely crystalline HfO₂ with an oxide layer of 75% Lu and 25% Rb", "family": "dipole layers between amorphous silica and largely crystalline hafnia", "design": {"dopant": "Rb", "codopant": "Lu", "share": 75}, "added_cations_1e14_per_cm2": {"Lu": 5.44, "Rb": 1.81}, "method": "Learned potentials made this structure. NEP89 quenched the two films, and PET-MAD relaxed them, and then, with every mass set to 25 u, melted the middle of the stack at 5000 K, held it at 3200 K for 4.5 ps, cooled it to 1400 K in 9 ps and then to 100 K, and relaxed it. r²SCAN at 500 eV (PAW, Γ point, dipole correction) then relaxed it for up to 12 steps, towards 0.12 eV/Å. Atoms tagged 0 stayed where the potentials put them, and those tagged 2 moved as one body. The undoped stacks' and crystalline oxides' values were calculated beforehand in the DFT code, with the same PAW files. A threshold shift is the vacuum step of a blank, which is the same stack with a layer of HfO₂, less this stack's.", "check_against_measurements": "This method missed its check: for six elements, differences between mean shifts were 0.32 V off, where 0.25 was allowed and predicting no change gives 0.44. That supports a large change's direction, and not its size. The other quantities are unchecked. No measured shift was compared for Lu. No measured shift was compared for Rb.", "limits": "There is no silicon channel, gate metal or fixed charge, and the layer was put at the interface by hand. The potentials have no explicit long-range electrostatics. PET-MAD's energies favour large dipoles more than r²SCAN's do, so it probably exaggerates differences between layers. The slab's free faces can set its gap. The melt's height is fixed by an assumed volume for each oxide, which the added thickness mostly repeats.", "note": "This is one small glass. Its step scatters from glass to glass by 0.6 to 1.2 V, depending on the layer, so only the mean of many is a prediction. A state's shares are as the DFT code divides it among the atoms, and another division would give other shares.", "zero_of_the_shifts": "The blank only adds HfO₂ to HfO₂, which should shift nothing, yet its vacuum step lies 0.26 ± 0.05 V from that of the stack with no layer, for an unknown cause. So the zero of these shifts is unsure by about that much, and those from the blank were mostly more negative than the measured ones.", "threshold_shift_of_all_cells_V": {"mean": -0.663, "standard_error": 0.092, "cells": 127, "mean_from_the_stack_with_no_layer": -0.401}, "r2SCAN": {"vacuum_step_hafnia_less_silica_eV": 0.623, "slab_gap_eV": 3.189, "highest_filled_state_shares": {"O": 0.83, "Si": 0.0, "Hf": 0.01, "Rb": 0.0, "Lu": 0.16}, "lowest_empty_state_shares": {"O": 0.66, "Si": 0.14, "Hf": 0.03, "Rb": 0.05, "Lu": 0.13}, "threshold_shift_V": -2.143, "largest_force_left_eV_per_angstrom": 0.07, "dopants": {"Lu": {"effective_coordination_number": 5.06, "oxygen_bond_angstrom": 2.188, "share_of_its_oxygens_on_Si": 0.1, "share_of_its_oxygens_on_Hf": 0.75}, "Rb": {"effective_coordination_number": 5.11, "oxygen_bond_angstrom": 2.932, "share_of_its_oxygens_on_Si": 0.5, "share_of_its_oxygens_on_Hf": 0.33}}, "Si_O_Si_bridges": 47, "oxygens_on_one_Si": 2, "O_O_bonds": 0}, "structure_from_the_learned_potentials": {"cell_angstrom": [10.5, 10.5, 29.0], "elements": "O Si O Si O O O Si O O Si Si O O Si Si O Si O Si O O O O O O Si O O Si Si O Si O O O O O O O O O Si O Si Si Si Si O O O O O O O O Si Si O O O O Si Si O O Si O O O O Si O O Hf O Hf O O O O O O O Hf Hf O Hf O O O O O O O O O O O Hf O Hf O O O Hf Hf O Hf O Hf O O O O Hf O O O O O Hf Hf Hf O Hf O Hf O O O O O Hf Hf O Hf Hf Hf O Hf O Hf O O O Rb O Lu Lu O Rb Lu O O Lu O O Lu Lu O O", "tags": "100110101110011100010110001110011100100000011001011110001000101100111110121121111111111222122111222222212111222122212121222111112221211222211122111111111111111111", "positions_angstrom": [[6.155, 1.056, 12.191], [8.084, 5.656, 6.461], [2.458, 1.23, 7.658], [0.833, 1.74, 11.649], [4.104, 6.101, 9.779], [4.621, 7.228, 5.366], [2.63, 3.145, 9.683], [8.967, 0.831, 7.046], [4.059, 7.291, 12.098], [5.804, 8.036, 10.249], [3.14, 3.402, 11.2], [7.81, 8.662, 6.663], [7.625, 8.585, 8.296], [6.561, 6.425, 12.282], [3.168, 6.365, 11.074], [6.586, 9.159, 9.388], [8.011, 5.58, 8.09], [2.859, 3.557, 5.628], [8.404, 7.239, 6.134], [8.228, 6.468, 12.174], [5.014, 1.647, 7.104], [8.465, 6.733, 10.559], [10.139, 2.812, 11.676], [6.356, 9.006, 6.031], [0.539, 3.223, 7.826], [4.599, 8.04, 7.83], [6.068, 2.332, 11.165], [7.454, 3.092, 11.463], [8.844, 7.484, 13.168], [5.016, 5.669, 5.78], [3.93, 6.607, 8.256], [7.372, 10.01, 10.534], [1.235, 7.388, 9.08], [2.846, 4.916, 11.701], [9.648, 1.973, 6.097], [4.716, 5.544, 7.358], [1.038, 0.989, 10.206], [10.43, 6.488, 8.814], [6.643, 5.344, 5.696], [5.637, 10.237, 8.62], [2.336, 6.854, 8.014], [2.965, 3.714, 7.24], [6.07, 1.26, 8.251], [8.793, 4.946, 12.494], [5.633, 7.665, 11.821], [10.417, 3.417, 6.307], [4.815, 8.59, 6.3], [10.032, 9.819, 12.477], [9.85, 0.458, 8.34], [9.951, 9.625, 10.85], [8.472, 10.257, 12.923], [2.25, 2.391, 12.111], [1.828, 7.131, 10.594], [3.967, 4.629, 5.033], [7.546, 1.38, 7.604], [0.984, 8.976, 8.905], [7.068, 10.188, 12.116], [3.644, 0.997, 6.515], [3.87, 9.921, 6.085], [9.304, 4.615, 6.076], [4.713, 3.133, 11.555], [1.226, 3.705, 5.325], [9.026, 5.852, 9.317], [8.918, 3.784, 11.369], [8.76, 9.914, 6.258], [3.258, 1.998, 5.269], [0.182, 10.247, 9.534], [6.05, 9.016, 12.651], [5.961, 2.129, 9.586], [9.247, 4.365, 9.918], [0.407, 0.694, 12.778], [2.073, 2.758, 8.192], [1.479, 0.051, 19.658], [3.201, 9.095, 22.145], [8.352, 3.686, 18.568], [10.098, 7.886, 18.288], [1.449, 7.981, 22.43], [1.442, 7.69, 20.315], [9.806, 10.464, 17.984], [4.652, 2.815, 16.172], [10.237, 5.045, 18.154], [8.463, 7.733, 20.33], [4.91, 10.395, 20.001], [5.06, 5.466, 16.158], [3.292, 1.12, 19.85], [3.152, 6.449, 19.777], [3.537, 10.488, 17.853], [10.199, 0.068, 23.533], [8.448, 4.166, 23.959], [4.947, 4.165, 23.966], [4.921, 5.232, 19.61], [8.451, 1.36, 23.908], [1.451, 9.42, 23.957], [4.983, 7.739, 20.179], [8.414, 5.212, 19.947], [1.465, 5.236, 20.03], [10.198, 9.096, 22.144], [8.448, 9.418, 23.959], [4.948, 6.608, 23.909], [3.2, 5.315, 23.535], [10.196, 1.318, 21.948], [3.201, 0.065, 23.536], [1.446, 6.61, 23.902], [8.356, 2.479, 20.263], [1.445, 1.361, 23.906], [10.236, 1.031, 19.905], [10.252, 6.502, 19.783], [5.181, 8.124, 16.43], [6.699, 0.066, 23.535], [3.201, 3.846, 22.144], [8.447, 2.73, 22.433], [6.889, 7.646, 18.302], [6.695, 3.847, 22.146], [3.201, 1.319, 21.953], [4.949, 9.417, 23.962], [1.438, 3.772, 18.662], [6.694, 6.569, 21.953], [8.481, 10.452, 20.215], [6.696, 9.097, 22.143], [1.459, 2.499, 20.324], [10.198, 6.568, 21.949], [8.448, 7.981, 22.433], [6.697, 5.315, 23.537], [6.636, 6.676, 16.52], [6.745, 10.206, 18.262], [8.446, 9.096, 18.772], [10.174, 2.495, 18.525], [4.965, 9.045, 18.386], [1.452, 4.168, 23.959], [3.2, 6.569, 21.952], [4.952, 1.36, 23.911], [6.563, 2.663, 18.37], [8.45, 6.607, 23.903], [4.956, 4.006, 17.727], [6.654, 6.273, 19.853], [10.2, 3.844, 22.144], [4.949, 7.979, 22.434], [1.45, 2.73, 22.432], [10.2, 5.316, 23.532], [8.733, 3.216, 16.426], [6.588, 1.184, 19.827], [1.118, 5.858, 15.1], [4.948, 2.729, 22.436], [6.697, 1.321, 21.951], [0.462, 8.819, 13.272], [3.216, 2.639, 18.432], [6.524, 3.538, 14.383], [3.184, 7.794, 18.238], [1.407, 9.3, 17.781], [3.049, 6.649, 16.323], [4.942, 2.37, 20.385], [2.947, 9.705, 13.882], [10.151, 1.563, 16.58], [1.649, 8.216, 15.973], [6.871, 5.127, 17.888], [10.412, 7.547, 14.817], [1.19, 3.145, 16.57], [1.333, 0.395, 16.16], [10.099, 4.818, 16.092], [2.948, 1.699, 16.562], [2.942, 5.158, 17.904], [8.544, 6.466, 15.793]]}, "structure_after_r2SCAN": {"cell_angstrom": [10.5, 10.5, 29.0], "elements": "O Si O Si O O O Si O O Si Si O O Si Si O Si O Si O O O O O O Si O O Si Si O Si O O O O O O O O O Si O Si Si Si Si O O O O O O O O Si Si O O O O Si Si O O Si O O O O Si O O Hf O Hf O O O O O O O Hf Hf O Hf O O O O O O O O O O O Hf O Hf O O O Hf Hf O Hf O Hf O O O O Hf O O O O O Hf Hf Hf O Hf O Hf O O O O O Hf Hf O Hf Hf Hf O Hf O Hf O O O Rb O Lu Lu O Rb Lu O O Lu O O Lu Lu O O", "tags": "100110101110011100010110001110011100100000011001011110001000101100111110121121111111111222122111222222212111222122212121222111112221211222211122111111111111111111", "positions_angstrom": [[6.164, 1.076, 12.158], [8.084, 5.656, 6.461], [2.458, 1.23, 7.658], [0.738, 1.703, 11.677], [4.082, 6.098, 9.776], [4.621, 7.228, 5.366], [2.6, 3.157, 9.674], [8.967, 0.831, 7.046], [3.992, 7.336, 12.076], [5.755, 8.061, 10.22], [3.058, 3.406, 11.21], [7.81, 8.662, 6.663], [7.625, 8.585, 8.296], [6.416, 6.364, 12.16], [3.139, 6.374, 11.068], [6.583, 9.16, 9.389], [8.011, 5.58, 8.09], [2.859, 3.557, 5.628], [8.404, 7.239, 6.134], [8.074, 6.445, 12.119], [5.014, 1.647, 7.104], [8.403, 6.714, 10.522], [9.956, 2.687, 11.746], [6.356, 9.006, 6.031], [0.539, 3.223, 7.826], [4.599, 8.04, 7.83], [6.015, 2.355, 11.152], [7.34, 3.211, 11.421], [8.528, 7.569, 13.083], [5.016, 5.669, 5.78], [3.93, 6.607, 8.256], [7.373, 10.007, 10.522], [1.23, 7.39, 9.079], [2.806, 4.931, 11.699], [9.648, 1.973, 6.097], [4.716, 5.544, 7.358], [0.978, 1.008, 10.206], [10.43, 6.488, 8.814], [6.643, 5.344, 5.696], [5.637, 10.237, 8.62], [2.336, 6.854, 8.014], [2.965, 3.714, 7.24], [6.07, 1.26, 8.251], [8.752, 4.985, 12.482], [5.567, 7.685, 11.791], [10.417, 3.417, 6.307], [4.815, 8.59, 6.3], [9.995, 9.744, 12.482], [9.85, 0.458, 8.34], [9.929, 9.587, 10.839], [8.454, 10.282, 12.904], [2.106, 2.454, 12.104], [1.798, 7.127, 10.587], [3.967, 4.629, 5.033], [7.546, 1.38, 7.604], [0.984, 8.976, 8.905], [7.052, 10.193, 12.102], [3.644, 0.997, 6.515], [3.87, 9.921, 6.085], [9.304, 4.615, 6.076], [4.616, 3.075, 11.548], [1.226, 3.705, 5.325], [9.031, 5.833, 9.325], [8.852, 3.787, 11.392], [8.76, 9.914, 6.258], [3.258, 1.998, 5.269], [0.162, 10.236, 9.545], [6.014, 9.027, 12.61], [5.927, 2.14, 9.57], [9.282, 4.355, 9.947], [0.446, 0.572, 12.76], [2.073, 2.758, 8.192], [0.683, -0.171, 19.592], [2.404, 8.851, 22.061], [7.574, 3.468, 18.502], [9.306, 7.658, 18.174], [0.652, 7.737, 22.347], [0.646, 7.459, 20.205], [8.992, 10.243, 17.925], [3.875, 2.546, 16.128], [9.435, 4.826, 18.065], [7.674, 7.49, 20.236], [4.114, 10.142, 19.925], [4.303, 5.198, 16.106], [2.499, 0.879, 19.779], [2.367, 6.189, 19.722], [2.746, 10.242, 17.772], [9.403, -0.176, 23.45], [7.651, 3.921, 23.876], [4.15, 3.921, 23.883], [4.147, 4.987, 19.536], [7.654, 1.116, 23.825], [0.654, 9.175, 23.874], [4.21, 7.492, 20.113], [7.635, 4.97, 19.883], [0.657, 4.996, 19.96], [9.402, 8.851, 22.06], [7.651, 9.173, 23.876], [4.152, 6.364, 23.826], [2.404, 5.071, 23.452], [9.399, 1.074, 21.865], [2.404, -0.18, 23.452], [0.649, 6.365, 23.819], [7.572, 2.232, 20.171], [0.648, 1.117, 23.822], [9.426, 0.804, 19.833], [9.462, 6.276, 19.697], [4.416, 7.87, 16.308], [5.902, -0.178, 23.452], [2.405, 3.601, 22.061], [7.65, 2.486, 22.35], [6.088, 7.414, 18.222], [5.898, 3.602, 22.062], [2.404, 1.074, 21.87], [4.153, 9.172, 23.879], [0.642, 3.541, 18.596], [5.897, 6.325, 21.87], [7.678, 10.204, 20.153], [5.9, 8.853, 22.06], [0.654, 2.266, 20.24], [9.402, 6.324, 21.866], [7.651, 7.737, 22.35], [5.901, 5.07, 23.454], [5.876, 6.43, 16.45], [5.951, 9.97, 18.186], [7.646, 8.867, 18.702], [9.382, 2.277, 18.444], [4.178, 8.797, 18.336], [0.655, 3.923, 23.876], [2.403, 6.324, 21.868], [4.156, 1.115, 23.828], [5.794, 2.424, 18.29], [7.653, 6.362, 23.82], [4.186, 3.738, 17.696], [5.876, 6.039, 19.785], [9.403, 3.599, 22.06], [4.152, 7.734, 22.351], [0.654, 2.486, 22.348], [9.403, 5.071, 23.449], [7.953, 3.011, 16.311], [5.798, 0.94, 19.751], [0.428, 5.676, 15.099], [4.151, 2.484, 22.352], [5.901, 1.076, 21.868], [0.287, 8.643, 13.276], [2.408, 2.396, 18.358], [5.826, 3.235, 14.478], [2.442, 7.533, 18.192], [0.645, 9.065, 17.77], [2.332, 6.356, 16.29], [4.148, 2.131, 20.279], [2.76, 9.376, 14.236], [9.35, 1.342, 16.516], [1.07, 8.033, 15.958], [6.104, 4.889, 17.822], [9.897, 7.455, 14.817], [0.395, 2.929, 16.48], [0.508, 0.152, 16.113], [9.328, 4.616, 15.993], [2.127, 1.482, 16.482], [2.166, 4.897, 17.869], [7.754, 6.246, 15.648]]}, "run_times": ["melt and quench of 2 cells with the learned potential PET-MAD, 64 runs (162 atoms): 2,003 to 5,338 s each on 4 vCPUs (AMD EPYC, Intel Xeon).", "r²SCAN relaxation, 128 runs (162 atoms): 145 to 901 s each on 16 vCPUs (AMD EPYC, Intel Xeon).", "HSE06 single point, 4 runs (162 atoms): 586 to 920 s each on 16 vCPUs (AMD EPYC, Intel Xeon)."]}